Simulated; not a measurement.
{"formula": "HfTi4Ta", "space_group": "C2/m", "property": "electric field gradients and quadrupole couplings", "method": {"name": "r²SCAN", "program": "dft", "known_error": "In our tests on 74 crystals, none a known magnet or with a U, 83 quadrupole couplings lay typically 10% from the measured ones, but small ones can be far off, and in four salts with nearly degenerate d orbitals Fe's Mössbauer splittings were mostly 1.6 to 3 times too large."}, "notes": ["The gradients are for atoms at rest. Vzz is the tensor's principal value of largest size. A coupling is the size of eQVzz/h, for the isotope's tabulated quadrupole moment Q (Stone, IAEA, INDC(NDS)-0833, 2021). A site's number counts its element's sites in the structure's order.", "Spin–orbit coupling is left out, which can move the gradients at and beside Hf and Ta. In our tests it moved some heavy elements' by next to nothing, and Bi's in Bi₂Se₃ by over half.", "The gradients are those of the magnetic state, whose order, uneven filling of the orbitals or slight distortion can give a site a gradient or an asymmetry that the structure's symmetry forbids. Where it makes a site's atoms differ, the largest is given. An NQR line leaves out the hyperfine field of that order, which would split it.", "The remaining notes are on the crystal's structure and ground state.", "r²SCAN can give a metal moments that are too large, or that the real one lacks, and can choose the wrong order."], "caution": "Some of these results are doubtful; see the notes after them.", "values": {"sites": {"Hf": {"Vzz_1e21_V_per_m2": -10.7, "asymmetry": 0.92, "isotope": "177Hf", "quadrupole_coupling_size_MHz": 872, "highest_NQR_line_MHz": 170}, "Ti1": {"Vzz_1e21_V_per_m2": 1.02, "asymmetry": 0.78, "Vzz_axis": "at 27° to its shortest bond (to Ti)", "isotope": "49Ti", "quadrupole_coupling_size_MHz": 6.08, "highest_NQR_line_MHz": 1.22}, "Ti2": {"Vzz_1e21_V_per_m2": 1.63, "asymmetry": 0.29, "Vzz_axis": "at 27° to its shortest bond (to Ti)", "isotope": "49Ti", "quadrupole_coupling_size_MHz": 9.72, "highest_NQR_line_MHz": 2.07}, "Ta": {"Vzz_1e21_V_per_m2": 13.6, "asymmetry": 0.2, "isotope": "181Ta", "quadrupole_coupling_size_MHz": 1043, "highest_NQR_line_MHz": 223}}}, "structure": {"cell": {"a": 10.646, "b": 3.337, "c": 6.585, "beta": 108.18}, "sites": [["Hf", "2a", 0, 0, 0], ["Ti", "4i", 0.3261, 0, 0.1803], ["Ti", "4i", 0.3337, 0, 0.6468], ["Ta", "2c", 0, 0, 0.5]], "relaxed_in": "r²SCAN", "starting_structure": "a calculated one from the Alexandria database"}, "ground_state": {"method": "r²SCAN", "program": "dft", "energy_above_hull_meV_per_atom": 99, "magnetic_order": "antiferromagnetic"}, "notes_on_the_results": {"notes": ["At Hf and Ta, a coarser mesh of k-points may change the gradient by up to a quarter, or by 0.04 × 10²¹ V/m² where it is small.", "Where the asymmetry is near 1, Vzz's sign and axis say little.", "The remaining notes are on the crystal's structure and ground state.", "In its magnetic order, a distortion strains the crystal by up to 1.7% and shifts atoms by up to 0.01 Å, which is averaged out in the structure that is given."]}, "run_times": {"this_property": ["r²SCAN single point with electric field gradients, 2 runs (12 atoms, spin-polarised): 1.8 min (441 k-points) and 4.4 min (960 k-points) on 16 vCPUs (Intel Xeon)."]}}